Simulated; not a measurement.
{"conductor": "Mo (bcc)", "boundary": "Σ5 (001) twist boundary", "disorientation_deg": 36.9, "series": ["The resistance of grain boundaries in Mo (bcc): twist on (001)", "The resistance of the Σ5 (001) twist boundary in cubic conductors"], "method": "Landauer transmission at zero bias between two semi-infinite perfect crystals, from plane-wave PAW DFT in our DFT code, in r²SCAN, PBEsol and LAK (the meta-GGA of Lebeda, Aschebrock and Kümmel), all on one structure. The junction's potential comes from a slab of 166 atoms, with about 15 Å or more of each crystal, k-points that span 38 Å or more, a Gaussian smearing of 0.1 eV and no search for lower electronic states. The program then solved that slab again with Fermi–Dirac occupations at 300 K, on k-points that it chose for an error of 1% in the resistance (220 inequivalent ones in r²SCAN, where the table of runs counts the first run's). Each crystal's potential comes from a bulk run of its own. The plane waves fade out smoothly around 450 eV in r²SCAN, 300 eV in PBEsol and 570 eV in LAK. The conductance per area, G, is averaged over the electrons' energies at 300 K, with the atoms at rest, and is summed over 741 inequivalent k-points in r²SCAN, which the program refined. With G₁ and G₂ the perfect crystals' ballistic conductances, the specific resistance is 1/G − (1/G₁ + 1/G₂)/2, a formula that takes the arriving electrons' directions to be randomised. 1 fΩ m² is 10⁻¹⁵ Ω m².", "structure_found_by": "The clean boundary is flat, ordered and at 0 K. 1,030 trials on interatomic potentials, ranked by the learned potential PET-MAD, proposed its forms. r²SCAN relaxed the best in a periodic bicrystal, whose boundaries are about 13 Å apart, and this is the lowest that ended soundly, or the simplest that ties with it. It was then set between two perfect crystals at r²SCAN's lattice, which were held at the offset of that bicrystal's grains, and r²SCAN relaxed the 21 Å between them again, in a slab with about 7 Å or more of each.", "tests": "On 15 ordered grain boundaries in 11 conductors, 25 Å of each crystal in the slab changed the resistance by at most 0.5%. Relaxing a region about 10 Å thicker around each of those boundaries changed its resistance by at most 2%. As a second code, SIESTA with TBtrans repeated 200 of our smaller ordered boundaries in PBEsol, on the same structures and by the same formula. Of those, 95 had a guest, and 183 were drawn at random. It gave no result on 2 more. Our DFT code's whole resistance differed from SIESTA's by a median 1.3%, and by at most 20%.", "lab_check": "This method missed its lab check. As a share of what measured polycrystals show for each boundary crossed, which is itself uncertain by up to twofold, the median resistance of clean coincidence boundaries was about 90% in Al, 20% in Cu and 20% in Ni. Against less certain measurements it was about 50% in Au and 80% in Mo. Aluminium's coherent twin resisted 9 times as much as in its one measurement, in each of two programs. Earlier studies by this method missed too, as real boundaries in bulk metals resisted more than the calculated ones.", "doubts": ["Some of these results are doubtful; see the notes after them."], "results": {"r²SCAN": {"specific_resistance_fOhm_m2": 1.12, "conductance_per_fOhm_m2": 0.5194, "perfect_crystal's_ballistic_conductance_per_fOhm_m2": 1.24, "percent_of_channels_reflected": 58.0, "percent_that_must_reflect_for_want_of_a_channel_at_the_same_wavevector_of_this_cell": 7.0, "program's_estimate_of_the_k_sum's_error_in_the_conductance_percent": 0.7}, "PBEsol": {"specific_resistance_fOhm_m2": 1.07, "conductance_per_fOhm_m2": 0.5391, "perfect_crystal's_ballistic_conductance_per_fOhm_m2": 1.27, "percent_of_channels_reflected": 57.7, "percent_that_must_reflect_for_want_of_a_channel_at_the_same_wavevector_of_this_cell": 7.0, "program's_estimate_of_the_k_sum's_error_in_the_conductance_percent": 0.6}, "LAK": {"specific_resistance_fOhm_m2": 1.19, "conductance_per_fOhm_m2": 0.4942, "perfect_crystal's_ballistic_conductance_per_fOhm_m2": 1.2, "percent_of_channels_reflected": 58.6, "percent_that_must_reflect_for_want_of_a_channel_at_the_same_wavevector_of_this_cell": 6.5, "program's_estimate_of_the_k_sum's_error_in_the_conductance_percent": 0.7}}, "range_across_methods_as_percent_of_their_mean": 10.4, "resistivity_that_one_such_boundary_across_a_line_every_10_nm_would_add_uOhm_cm": {"r²SCAN": 11.2, "PBEsol": 10.7, "LAK": 11.9}, "copper_calculated_likewise": {"boundary": "Σ5 (210)[001] symmetric tilt boundary", "specific_resistance_fOhm_m2": {"r²SCAN": 0.142, "PBEsol": 0.14, "LAK": 0.146}, "this_boundary's_over_that": {"r²SCAN": 7.9, "PBEsol": 7.6, "LAK": 8.2}}, "the_boundary": {"about": "In r²SCAN, for the clean boundary in the periodic bicrystal. A bond joins atoms within 3.8 Å. An atom is disturbed if its neighbours lie, as a root mean square, over a tenth of the shortest bond from their places in either grain.", "lattice_constants_A": [3.151, 3.151, 3.151], "energy_J_m2": 2.285, "excess_volume_A3_per_A2": 0.18, "repeat's_area_A2": 49.6, "the_boundary's_plane_is": "no mirror or glide plane", "disturbed_atoms_per_nm2": 36.3, "net_bonds_missing_per_nm2": 8.1, "shortest_distances_A": {"bicrystal": {"Mo–Mo": 2.51}, "bulk": {"Mo–Mo": 2.73}}}, "its_electrons": {"method": "r²SCAN", "percent_reflected_at_0.15_eV_below_the_Fermi_level_at_it_and_0.15_eV_above": [57, 58, 59], "least_and_most_Bader_charge_e": {"between_the_crystals": {"Mo": [-0.06, 0.13]}, "in_the_lower_crystal": {"Mo": -0.01}}}, "structure": {"repeat_in_the_plane_A": [[4.9818, -4.9818, 0.0], [4.9818, 4.9818, 0.0]], "lower_crystal": {"fills_the_heights_below_A": 2.611, "vectors_A": [[2.9891, -0.9964, 0.0], [0.9964, 2.9891, 0.0], [-1.9927, -0.9964, 1.5754]], "atoms_A": [["Mo", 1.495, -0.498, 6.549]]}, "atoms_between_A": [["Mo", 5.48, 1.494, 3.402], ["Mo", 1.494, -0.498, 3.403], ["Mo", 2.492, 2.49, 3.406], ["Mo", 8.469, 0.499, 3.406], ["Mo", 4.485, -1.495, 3.403], ["Mo", 3.485, 0.499, 4.966], ["Mo", 4.485, 3.487, 4.974], ["Mo", 5.481, -3.488, 4.964], ["Mo", 6.476, -0.498, 4.974], ["Mo", 2.494, -2.493, 4.966], ["Mo", 1.492, -0.499, 6.551], ["Mo", 4.488, -1.495, 6.551], ["Mo", 2.493, 2.493, 6.559], ["Mo", 5.481, 1.494, 6.554], ["Mo", 8.469, 0.495, 6.559], ["Mo", 5.481, -3.488, 8.102], ["Mo", 3.484, 0.497, 8.108], ["Mo", 2.496, -2.492, 8.108], ["Mo", 6.475, -0.489, 8.148], ["Mo", 4.487, 3.476, 8.148], ["Mo", 1.475, -0.497, 9.689], ["Mo", 4.506, -1.499, 9.689], ["Mo", 5.481, 1.493, 9.697], ["Mo", 7.48, -2.455, 9.702], ["Mo", 8.465, 0.46, 9.702], ["Mo", 5.482, -3.489, 11.152], ["Mo", 2.6, -2.428, 11.175], ["Mo", 3.381, 0.432, 11.175], ["Mo", 4.629, 3.339, 11.366], ["Mo", 6.334, -0.353, 11.366], ["Mo", 7.412, -2.25, 12.71], ["Mo", 8.533, 0.253, 12.71], ["Mo", 1.417, -0.082, 13.099], ["Mo", 4.565, -1.915, 13.099], ["Mo", 6.734, 2.052, 13.487], ["Mo", 4.231, 0.931, 13.487], ["Mo", 6.127, -0.146, 14.831], ["Mo", 4.837, 3.13, 14.831], ["Mo", 1.931, 1.882, 15.023], ["Mo", 4.053, -3.88, 15.022], ["Mo", 2.992, -0.999, 15.045], ["Mo", 6.94, 1.984, 16.495], ["Mo", 4.025, 0.999, 16.495], ["Mo", 7.974, -0.999, 16.5], ["Mo", 4.982, -1.975, 16.508], ["Mo", 1.002, -0.024, 16.509], ["Mo", 4.975, 2.988, 18.049], ["Mo", 5.991, -0.006, 18.049], ["Mo", 3.988, -3.984, 18.09], ["Mo", 1.996, 1.985, 18.09], ["Mo", 2.992, -1.0, 18.095], ["Mo", 6.975, 1.989, 19.639], ["Mo", 7.974, -1.0, 19.643], ["Mo", 3.992, 0.994, 19.639], ["Mo", 4.986, -1.993, 19.646], ["Mo", 1.0, -0.006, 19.646], ["Mo", 5.982, -0.005, 21.223], ["Mo", 4.985, 2.986, 21.223], ["Mo", 3.987, -3.986, 21.231], ["Mo", 2.993, -1.0, 21.233], ["Mo", 1.998, 1.986, 21.231], ["Mo", 4.986, -1.996, 22.794], ["Mo", 3.989, 0.993, 22.792], ["Mo", 7.975, -1.0, 22.795], ["Mo", 6.979, 1.988, 22.792], ["Mo", 1.0, -0.005, 22.794]], "upper_crystal": {"fills_the_heights_above_A": 23.586, "vectors_A": [[2.9891, 0.9964, 0.0], [-0.9964, 2.9891, 0.0], [-0.9964, -1.9927, 1.5754]], "atoms_A": [["Mo", 6.979, 1.988, 19.648]]}}, "notes_on_the_results": {"doubts": ["In the transmission's longer slab r²SCAN leaves a force of 0.11 eV/Å on a relaxed atom."]}, "run_times": ["r²SCAN relaxation between two leads, in our DFT code (106 atoms): 16 s on one H200.", "r²SCAN transmission in our DFT code (166 atoms): 1,708 s on one H200.", "PBEsol transmission in our DFT code (166 atoms): 428 s on one H200.", "LAK transmission in our DFT code (166 atoms): 3,455 s on one H200."]}